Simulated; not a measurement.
{"material": "amorphous SiO₂/largely crystalline HfO₂ with an oxide layer of 75% Mo and 25% Gd", "family": "dipole layers between amorphous silica and largely crystalline hafnia", "design": {"dopant": "Mo", "codopant": "Gd", "share": 25}, "added_cations_1e14_per_cm2": {"Gd": 1.81, "Mo": 5.44}, "method": "Learned potentials made this structure. NEP89 quenched the two films, and PET-MAD relaxed them, and then, with every mass set to 25 u, melted the middle of the stack at 5000 K, held it at 3200 K for 4.5 ps, cooled it to 1400 K in 9 ps and then to 100 K, and relaxed it. r²SCAN in VASP at 420 eV (PAW, Γ point, dipole correction) then relaxed it for up to 12 steps, towards 0.12 eV/Å. Atoms tagged 0 stayed where the potentials put them, and those tagged 2 moved as one body. A threshold shift is the vacuum step of a blank, which is the same stack with a layer of HfO₂, less this stack's. The learned potential is poor for open 4f shells, so it melted Y in place of Gd, and only the DFT relaxation tells the two apart. There Gd is trivalent, with its 4f electrons held in the core, so their levels are left out of the gap. Our DFT code has no PAW file of Eu, Gd or Yb with 4f in the core, so VASP calculated these cells. The undoped ones are our DFT code's.", "check_against_measurements": "This method missed its check: for six elements, differences between mean shifts were 0.32 V off, where 0.25 was allowed and predicting no change gives 0.44. That supports a large change's direction, and not its size. The other quantities are unchecked. Measured with Gd alone, in other stacks: about −0.35 V from a cap of unknown dose, though +0.11 V without the gate's silicon overlayer (Caraveo-Frescas et al., Applied Physics Letters, 2012). No measured shift was compared for Mo.", "limits": "There is no silicon channel, gate metal or fixed charge, and the layer was put at the interface by hand. The potentials have no explicit long-range electrostatics. PET-MAD's energies favour large dipoles more than r²SCAN's do, so it probably exaggerates differences between layers. The slab's free faces can set its gap. The melt's height is fixed by an assumed volume for each oxide, which the added thickness mostly repeats.", "note": "This is one small glass. Its step scatters from glass to glass by 0.6 to 1.2 V, depending on the layer, so only the mean of many is a prediction. A state's shares are of its weight inside VASP's PAW spheres, and another division would give other shares.", "zero_of_the_shifts": "The blank only adds HfO₂ to HfO₂, which should shift nothing, yet its vacuum step lies 0.26 ± 0.05 V from that of the stack with no layer, for an unknown cause. So the zero of these shifts is unsure by about that much, and those from the blank were mostly more negative than the measured ones.", "threshold_shift_of_all_cells_V": {"mean": -0.372, "standard_error": 0.076, "cells": 127, "mean_from_the_stack_with_no_layer": -0.111}, "r2SCAN": {"vacuum_step_hafnia_less_silica_eV": -2.195, "slab_gap_eV": 1.381, "highest_filled_state_shares": {"Si": 0.01, "O": 0.97, "Hf": 0.0, "Mo": 0.0, "Gd": 0.03}, "lowest_empty_state_shares": {"Si": 0.0, "O": 0.22, "Hf": 0.07, "Mo": 0.71, "Gd": 0.0}, "threshold_shift_V": 0.579, "largest_force_left_eV_per_angstrom": 0.108, "dopants": {"Gd": {"effective_coordination_number": 4.32, "oxygen_bond_angstrom": 2.209, "share_of_its_oxygens_on_Si": 0.5, "share_of_its_oxygens_on_Hf": 0.4}, "Mo": {"effective_coordination_number": 4.37, "oxygen_bond_angstrom": 1.829, "share_of_its_oxygens_on_Si": 0.24, "share_of_its_oxygens_on_Hf": 0.59}}, "Si_O_Si_bridges": 43, "oxygens_on_one_Si": 10, "O_O_bonds": 0}, "structure_from_the_learned_potentials": {"cell_angstrom": [10.5, 10.5, 30.0], "elements": "Si O Si O O O O O O Si O O O O Si Si O Si O Si O O O O Si O Si Si O O Si O O Si Si Si O O O Si O Si O O O Si Si Si Si O O O O O O O O O O O Si Si O O Si O O Si O O O O Hf O O O O O O O O O O O Hf Hf Hf O Hf O O O O O Hf Hf O O Hf O Hf O O O Hf O O O O Hf Hf O O Hf O O O O Hf Hf O O Hf Hf O O Hf O O Hf O O O Hf Hf O O O Hf O Hf O Hf O O Mo O O O O O Gd O O O O O O O Mo Mo O O Mo Mo O O O Gd O O Mo O", "tags": "11101010110010101110000110000110000010011010110111100110111000100001110011112122211211121222111221212222121122212221211121121112211112211221222211111111111111111111111111111", "positions_angstrom": [[6.229, 9.703, 10.72], [10.361, 1.202, 10.239], [1.3, 8.333, 10.776], [9.895, 1.526, 6.097], [6.423, 2.086, 12.252], [2.95, 8.216, 5.375], [3.854, 5.327, 14.034], [3.954, 6.67, 8.8], [8.264, 2.99, 13.733], [0.661, 0.278, 12.856], [7.539, 0.433, 5.329], [5.524, 9.154, 5.3], [1.248, 6.929, 11.624], [8.316, 4.594, 7.741], [9.328, 1.91, 14.325], [4.426, 3.384, 8.623], [3.874, 2.348, 12.347], [7.215, 4.456, 8.993], [2.174, 2.359, 10.238], [0.412, 2.685, 6.64], [1.203, 8.597, 7.286], [1.874, 0.763, 8.265], [1.94, 2.366, 6.224], [7.002, 5.713, 10.152], [6.781, 6.01, 11.742], [10.326, 4.081, 6.075], [7.068, 9.426, 5.77], [8.041, 10.284, 8.37], [0.317, 2.795, 8.269], [5.4, 8.554, 9.948], [2.392, 2.734, 11.8], [9.375, 7.399, 7.321], [2.1, 6.208, 6.869], [9.219, 7.242, 5.703], [4.06, 9.236, 6.03], [2.875, 1.327, 7.075], [8.598, 8.794, 14.567], [3.12, 4.274, 8.295], [8.546, 5.795, 5.378], [6.709, 3.243, 13.338], [6.993, 9.281, 12.077], [1.636, 7.568, 6.097], [5.461, 6.874, 12.328], [5.764, 4.244, 8.27], [7.655, 3.22, 9.885], [5.068, 1.93, 11.345], [8.265, 1.59, 6.206], [4.058, 8.263, 9.08], [1.095, 5.378, 11.044], [4.814, 2.926, 10.125], [7.512, 10.215, 9.865], [0.289, 7.352, 5.17], [3.415, 0.221, 6.031], [2.131, 4.342, 11.87], [2.726, 8.636, 9.985], [9.588, 9.929, 8.034], [10.203, 4.593, 11.139], [5.136, 0.39, 10.892], [9.667, 1.065, 12.941], [7.849, 1.303, 7.784], [10.303, 8.498, 8.084], [2.657, 5.803, 8.344], [1.507, 5.717, 9.479], [7.112, 9.356, 7.402], [8.732, 4.411, 6.197], [4.313, 8.902, 7.581], [8.168, 8.371, 5.169], [1.017, 1.714, 9.278], [0.983, 9.594, 11.799], [0.121, 8.229, 9.651], [4.19, 2.051, 7.72], [7.878, 3.098, 5.704], [0.819, 4.56, 19.212], [4.345, 5.89, 21.216], [0.726, 0.636, 21.213], [7.581, 0.549, 21.158], [0.652, 4.188, 24.83], [8.728, 9.339, 17.26], [4.153, 4.189, 24.83], [0.653, 9.438, 24.831], [9.405, 1.779, 22.821], [0.89, 5.643, 17.318], [2.643, 0.748, 18.976], [7.653, 9.437, 24.83], [7.645, 9.865, 19.075], [4.267, 9.896, 19.08], [6.072, 1.895, 20.69], [4.154, 9.437, 24.83], [2.315, 1.846, 20.7], [5.904, 9.755, 23.011], [5.902, 1.782, 22.821], [9.404, 9.754, 23.01], [7.533, 5.806, 21.006], [2.938, 0.62, 16.066], [5.89, 7.01, 17.015], [2.402, 8.287, 24.401], [4.15, 6.997, 24.768], [0.512, 3.193, 17.597], [9.404, 3.038, 24.403], [2.588, 5.874, 19.2], [4.154, 5.622, 23.3], [7.655, 4.188, 24.831], [7.656, 6.996, 24.771], [4.155, 1.748, 24.777], [5.924, 7.306, 20.738], [2.403, 4.506, 23.012], [0.124, 7.831, 19.375], [0.539, 5.667, 21.116], [9.404, 4.502, 23.008], [5.904, 3.037, 24.404], [9.404, 8.286, 24.402], [7.745, 8.277, 20.293], [0.653, 6.996, 24.775], [4.155, 0.375, 23.305], [2.398, 7.033, 22.817], [9.18, 0.562, 19.122], [0.654, 1.747, 24.776], [7.845, 2.987, 20.245], [2.246, 1.878, 17.328], [9.451, 1.683, 20.674], [2.405, 1.785, 22.822], [6.005, 0.615, 19.093], [9.471, 6.774, 20.635], [2.403, 3.039, 24.405], [0.756, 10.129, 14.368], [4.463, 2.273, 17.227], [1.493, 7.465, 18.075], [5.905, 4.505, 23.012], [5.904, 7.03, 22.819], [7.377, 4.762, 19.094], [5.961, 8.755, 18.075], [0.43, 0.494, 17.006], [5.508, 3.63, 19.484], [7.655, 0.372, 23.303], [0.653, 5.624, 23.301], [0.518, 2.974, 20.4], [10.474, 2.849, 14.968], [7.654, 1.746, 24.773], [0.655, 0.374, 23.304], [3.67, 3.54, 21.189], [7.656, 5.621, 23.301], [9.407, 7.03, 22.819], [5.903, 8.287, 24.401], [2.405, 9.758, 23.013], [8.858, 0.807, 15.391], [0.874, 4.263, 15.888], [5.515, 6.101, 19.102], [7.492, 6.022, 17.531], [4.932, 5.01, 16.815], [4.14, 7.426, 15.861], [5.828, 3.106, 14.7], [9.172, 2.722, 11.156], [2.494, 3.594, 15.89], [7.922, 6.878, 12.518], [6.605, 4.611, 12.559], [9.361, 5.217, 19.255], [2.683, 3.376, 19.007], [0.722, 5.494, 14.74], [5.785, 9.129, 14.299], [5.56, 3.409, 16.509], [3.977, 4.703, 19.861], [3.186, 8.025, 13.546], [4.577, 8.7, 20.544], [4.46, 6.886, 14.006], [9.956, 9.882, 16.112], [7.082, 3.317, 17.365], [3.028, 8.715, 17.964], [6.415, 6.825, 14.905], [2.69, 9.167, 15.426], [4.207, 0.87, 21.014], [0.716, 8.434, 16.395], [7.188, 8.281, 13.679], [1.524, 1.651, 12.67]]}, "structure_after_r2SCAN": {"cell_angstrom": [10.5, 10.5, 30.0], "elements": "Si O Si O O O O O O Si O O O O Si Si O Si O Si O O O O Si O Si Si O O Si O O Si Si Si O O O Si O Si O O O Si Si Si Si O O O O O O O O O O O Si Si O O Si O O Si O O O O Hf O O O O O O O O O O O Hf Hf Hf O Hf O O O O O Hf Hf O O Hf O Hf O O O Hf O O O O Hf Hf O O Hf O O O O Hf Hf O O Hf Hf O O Hf O O Hf O O O Hf Hf O O O Hf O Hf O Hf O O Mo O O O O O Gd O O O O O O O Mo Mo O O Mo Mo O O O Gd O O Mo O", "tags": "11101010110010101110000110000110000010011010110111100110111000100001110011112122211211121222111221212222121122212221211121121112211112211221222211111111111111111111111111111", "positions_angstrom": [[6.204, 9.713, 10.679], [10.36, 1.189, 10.234], [1.324, 8.338, 10.734], [9.895, 1.526, 6.097], [6.392, 2.061, 12.179], [2.95, 8.216, 5.375], [3.755, 5.309, 13.781], [3.954, 6.67, 8.8], [8.198, 2.931, 13.749], [0.597, 0.297, 12.732], [7.539, 0.433, 5.329], [5.524, 9.154, 5.3], [1.28, 6.953, 11.612], [8.316, 4.594, 7.741], [9.289, 1.852, 14.259], [4.426, 3.384, 8.623], [3.823, 2.29, 12.324], [7.222, 4.447, 8.957], [2.17, 2.358, 10.206], [0.412, 2.685, 6.64], [1.203, 8.597, 7.286], [1.874, 0.763, 8.265], [1.94, 2.366, 6.224], [7.072, 5.735, 10.054], [6.839, 6.003, 11.63], [10.326, 4.081, 6.075], [7.068, 9.426, 5.77], [8.041, 10.284, 8.37], [0.317, 2.795, 8.269], [5.414, 8.533, 9.93], [2.362, 2.74, 11.763], [9.375, 7.399, 7.321], [2.1, 6.208, 6.869], [9.219, 7.242, 5.703], [4.06, 9.236, 6.03], [2.875, 1.327, 7.075], [8.722, 8.753, 14.439], [3.12, 4.274, 8.295], [8.546, 5.795, 5.378], [6.701, 3.231, 13.23], [6.882, 9.328, 12.101], [1.636, 7.568, 6.097], [5.454, 6.777, 12.141], [5.764, 4.244, 8.27], [7.624, 3.202, 9.859], [5.019, 1.908, 11.307], [8.265, 1.59, 6.206], [4.068, 8.259, 9.061], [1.092, 5.414, 11.028], [4.786, 2.96, 10.136], [7.521, 10.199, 9.874], [0.289, 7.352, 5.17], [3.415, 0.221, 6.031], [2.117, 4.345, 11.813], [2.744, 8.653, 9.959], [9.588, 9.929, 8.034], [10.176, 4.677, 11.139], [5.089, 0.385, 10.808], [9.581, 1.018, 12.858], [7.849, 1.303, 7.784], [10.303, 8.498, 8.084], [2.657, 5.803, 8.344], [1.5, 5.738, 9.467], [7.112, 9.356, 7.402], [8.732, 4.411, 6.197], [4.313, 8.902, 7.581], [8.168, 8.371, 5.169], [1.01, 1.703, 9.265], [1.005, 9.62, 11.716], [0.123, 8.212, 9.642], [4.19, 2.051, 7.72], [7.878, 3.098, 5.704], [0.799, 4.5, 18.882], [4.302, 5.784, 20.837], [0.679, 0.563, 20.811], [7.523, 0.484, 20.777], [0.616, 4.08, 24.418], [8.718, 9.201, 17.088], [4.117, 4.081, 24.418], [0.617, 9.33, 24.419], [9.369, 1.671, 22.409], [0.878, 5.61, 17.006], [2.655, 0.737, 18.626], [7.617, 9.328, 24.418], [7.606, 9.826, 18.8], [4.24, 9.843, 18.852], [5.987, 1.879, 20.314], [4.118, 9.329, 24.418], [2.271, 1.773, 20.337], [5.868, 9.646, 22.599], [5.866, 1.673, 22.409], [9.368, 9.646, 22.598], [7.502, 5.726, 20.616], [2.879, 0.675, 15.615], [5.838, 6.958, 16.752], [2.366, 8.179, 23.989], [4.114, 6.889, 24.356], [0.548, 3.132, 17.313], [9.368, 2.929, 23.991], [2.608, 5.802, 18.839], [4.118, 5.514, 22.888], [7.619, 4.08, 24.419], [7.62, 6.888, 24.359], [4.119, 1.639, 24.366], [5.911, 7.247, 20.351], [2.367, 4.398, 22.6], [0.12, 7.746, 19.051], [0.504, 5.593, 20.742], [9.368, 4.393, 22.596], [5.868, 2.929, 23.992], [9.368, 8.178, 23.99], [7.739, 8.21, 19.995], [0.617, 6.887, 24.363], [4.119, 0.267, 22.893], [2.362, 6.925, 22.405], [9.078, 0.594, 18.745], [0.618, 1.638, 24.364], [7.772, 2.934, 19.948], [2.228, 1.819, 16.966], [9.407, 1.657, 20.302], [2.369, 1.676, 22.411], [5.95, 0.563, 18.762], [9.429, 6.701, 20.256], [2.367, 2.931, 23.993], [0.683, 10.116, 14.234], [4.42, 2.159, 16.956], [1.521, 7.409, 17.795], [5.869, 4.397, 22.601], [5.868, 6.922, 22.407], [7.389, 4.683, 18.72], [5.915, 8.637, 17.909], [0.487, 0.368, 16.85], [5.525, 3.548, 18.968], [7.619, 0.264, 22.891], [0.617, 5.516, 22.889], [0.493, 2.915, 20.072], [10.481, 2.805, 14.778], [7.617, 1.638, 24.361], [0.619, 0.266, 22.892], [3.93, 3.313, 20.787], [7.62, 5.513, 22.889], [9.371, 6.922, 22.407], [5.867, 8.179, 23.989], [2.368, 9.65, 22.602], [8.847, 0.756, 15.338], [0.902, 4.263, 15.597], [5.467, 6.002, 18.772], [7.468, 6.018, 17.244], [4.896, 4.954, 16.576], [4.097, 7.325, 15.648], [5.711, 3.145, 14.513], [9.184, 2.777, 11.124], [2.522, 3.582, 15.62], [7.917, 6.934, 12.417], [6.749, 4.595, 12.443], [9.349, 5.132, 18.895], [2.656, 3.35, 18.773], [0.767, 5.425, 14.376], [5.942, 9.143, 14.472], [5.534, 3.342, 16.328], [4.007, 4.612, 19.481], [3.301, 8.087, 13.294], [4.504, 8.567, 20.259], [4.458, 6.831, 13.778], [9.96, 9.786, 15.954], [7.158, 3.262, 17.015], [2.991, 8.726, 17.675], [6.381, 6.742, 14.666], [2.672, 9.146, 15.171], [4.151, 0.687, 20.662], [0.708, 8.317, 16.141], [7.237, 8.305, 13.633], [1.428, 1.696, 12.609]]}, "run_times": ["melt and quench of 2 cells with the learned potential PET-MAD, 64 runs (173 atoms): 2,677 to 6,083 s each on 4 vCPUs (AMD EPYC, Intel Xeon).", "r²SCAN relaxation in VASP, 128 runs (173 atoms): 1,698 to 10,120 s each on 16 vCPUs (AMD EPYC, Intel Xeon).", "HSE06 single point in VASP, 4 runs (173 atoms): 1,449 to 2,208 s each on 16 vCPUs (AMD EPYC, Intel Xeon)."]}